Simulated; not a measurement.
{"material": "amorphous As₃₁Ge₃₁S₃₈", "nominal_atomic_percent": {"As": 31.0, "Ge": 31.0, "S": 38.0}, "how_its_cells_were_made": "A learned potential (a NEP) cooled 6 melts of about 100 atoms (starting temperature 1200 K) at 0.7 K/ps, under 0.3 GPa, and another, PET-MAD, annealed them. VASP, in r²SCAN+rVV10 without spin, then relaxed each glass's atoms and volume at 0 K. The melts were cooled under a load, which was chosen to bring six trial glasses near their measured densities. So fast a quench leaves more disorder than a real glass has, and the composition may really crystallise or unmix.", "cell": "Number 6 of 6. One cell's values scatter about the glass's.", "atoms_in_the_cell": {"As": 32, "Ge": 32, "S": 39}, "structure": {"method": "A learned potential's quench, last relaxed in r²SCAN+rVV10 by our DFT code.", "cubic_cell_side_angstrom": 13.652, "positions_angstrom": {"As": [[8.81, 5.77, 13.44], [7.1, 0.59, 9.87], [1.46, 1.99, 0.01], [11.3, 0.69, 3.91], [13.01, 7.14, 13.39], [5.26, 1.53, 13.44], [2.51, 9.58, 6.52], [11.16, 7.7, 11.82], [10.25, 2.15, 0.59], [10.2, 0.21, 8.08], [2.19, 2.99, 8.77], [12.68, 4.68, 13.14], [6.85, 13.29, 0.02], [8.32, 2.75, 2.02], [7.18, 3.99, 0.23], [9.5, 9.07, 13.14], [6.3, 7.53, 2.0], [5.06, 8.53, 3.92], [10.33, 4.11, 12.45], [3.17, 0.2, 0.32], [12.88, 12.65, 1.36], [9.89, 5.64, 1.96], [13.08, 8.41, 8.3], [13.21, 4.78, 10.71], [10.95, 9.94, 1.31], [2.97, 12.68, 11.8], [10.52, 13.05, 2.01], [0.35, 10.57, 7.34], [6.44, 1.05, 1.94], [2.08, 4.35, 10.82], [13.63, 0.03, 3.46], [13.08, 0.69, 13.19]], "Ge": [[7.18, 2.21, 8.08], [1.14, 10.1, 0.95], [9.43, 9.58, 3.22], [12.15, 9.48, 10.37], [11.23, 3.64, 7.55], [2.94, 6.35, 6.21], [0.06, 1.7, 8.94], [1.07, 2.02, 2.47], [1.02, 7.25, 3.36], [8.63, 7.61, 8.32], [10.15, 10.26, 5.58], [10.84, 6.57, 5.51], [10.83, 8.39, 7.27], [3.11, 8.57, 12.31], [6.43, 8.96, 10.84], [0.49, 12.8, 11.55], [7.0, 4.55, 8.76], [9.27, 10.9, 11.47], [4.2, 0.52, 7.8], [1.28, 9.6, 4.36], [6.82, 7.97, 6.49], [8.47, 7.31, 3.05], [4.67, 6.4, 9.32], [3.82, 3.62, 3.53], [8.88, 0.75, 12.79], [3.68, 11.72, 6.37], [5.81, 5.14, 1.92], [4.28, 10.09, 2.03], [7.11, 11.6, 4.72], [11.41, 7.49, 1.59], [0.38, 4.09, 5.33], [10.33, 12.85, 5.69]], "S": [[13.11, 10.74, 5.27], [7.86, 10.27, 6.38], [3.15, 1.53, 3.29], [5.6, 1.75, 6.56], [10.28, 12.78, 12.11], [12.46, 2.65, 10.52], [8.32, 7.83, 10.55], [12.62, 1.73, 6.99], [5.91, 5.13, 10.67], [0.02, 13.18, 9.39], [13.45, 10.64, 11.82], [4.94, 12.07, 4.51], [3.44, 6.94, 4.01], [2.92, 4.01, 5.54], [11.93, 7.71, 3.83], [4.92, 12.09, 8.21], [8.26, 12.84, 8.52], [7.48, 10.67, 2.74], [7.04, 11.11, 11.07], [3.61, 1.5, 9.72], [2.46, 6.28, 9.63], [5.44, 8.21, 12.62], [10.42, 10.62, 9.53], [0.34, 4.06, 2.97], [0.61, 6.53, 5.64], [8.46, 6.53, 5.19], [5.99, 3.99, 3.88], [5.47, 5.52, 7.4], [8.55, 1.97, 10.89], [2.86, 8.31, 1.04], [2.22, 11.12, 2.93], [11.19, 4.39, 5.27], [3.63, 4.65, 1.54], [2.47, 13.64, 6.49], [8.25, 13.47, 4.89], [5.04, 8.65, 9.08], [2.97, 10.86, 13.14], [9.25, 2.11, 7.05], [9.05, 5.37, 8.54]]}}, "density": {"method": "The volume that VASP's r²SCAN+rVV10 gave after the learned potential's quench.", "known_error": "It was about 4% under the measured density in 32 chalcogenide glasses and films.", "g_per_cm3": 3.9}, "thermal_conductivity": {"method": "Calculated by the harmonic theory of Allen and Feldman, in r²SCAN+rVV10 without spin, by our plane-wave PAW DFT code. That relaxed the cell's atoms again at its volume, to 0.003 eV/Å, and found its force constants by perturbation theory, at 300 eV and Γ. They were interpolated to 4×4×4 wavevectors, with the long-ranged forces of the Born charges. A mode's diffusivity sums its couplings to the others by the heat flux, and we gave that sum's delta function a Gaussian's standard deviation of 0.56 meV, which is four spacings of the lower half of the modes. The modes have Bose–Einstein statistics, and the structure is frozen at every temperature. Anharmonicity, the long free paths of sound waves, any electrons' heat and a film's interfaces are left out.", "known_error": "It usually reads low, and it failed its check on changes. For about 35 chalcogenide glasses and films at room temperature, it gave a median of about 0.75 of the measured value, and 0.6 to 1.15 for eight in ten. Most bulk selenides read about 0.7, as did Ge₂Sb₂Te₅, the best-measured film, while one laboratory's films and two Te-rich glasses mostly read high. It followed the changes among bulk Ge–Ga–Se glasses, but among like tellurides it did worse than assuming none. Other temperatures are unchecked, and many such glasses soften or crystallise below 600 K.", "at_300_k_w_per_m_k": 0.224, "along_x_y_and_z_at_300_k_w_per_m_k": [0.234, 0.234, 0.204], "by_temperature_w_per_m_k": {"100 K": 0.191, "150 K": 0.209, "200 K": 0.217, "250 K": 0.221, "300 K": 0.224, "400 K": 0.227, "500 K": 0.228, "600 K": 0.229}}, "dielectric_response": {"method": "Perturbation theory in r²SCAN+rVV10 by our DFT code, on one shifted k-point, with the ions' part from the harmonic modes at Γ. One soft mode can dominate that part in a cell.", "known_error": "These weren't checked against measurements, and defect levels in a quenched cell's gap can inflate them. In 99 chalcogenide cells the electronic constant was a median 6% above that of a method in VASP, and the static one 9%. In this cell, the program warned that the k-points may be too few for this response.", "electronic_dielectric_constant": 10.5, "static_dielectric_constant": 18.3, "mean_born_charges_e": {"As": 0.03, "Ge": 2.27, "S": -1.89}}, "run_times": ["r²SCAN+rVV10 relaxation, perturbation theory with a field and Allen–Feldman sums in our DFT code (103 atoms): 722 s on 16 vCPUs (AMD EPYC)."]}